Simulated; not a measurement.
{"formula": "BaSr4Au", "space_group": "C2/c", "property": "magnetic moments under pressure", "method": {"name": "r²SCAN, from cells of slightly less and more volume with the shape and atoms relaxed, at 0 K", "program": "dft", "known_error": "In our tests of r²SCAN on three strongly magnetic metals, the net moment's fall with pressure was within 12% of the measured one in two of them, but three times too small in YFe₂, and in 29 crystals whose d ln m/d ln V was 1 or more, another meta-GGA found no magnetic order in half, and typically differed by a factor of two in the rest."}, "notes": ["The values leave out spin–orbit coupling."], "caution": "Some of these results are doubtful; see the notes after them.", "values": {"hydrostatic_bulk_modulus_GPa": 13.8}, "structure": {"cell": {"a": 19.425, "b": 7.634, "c": 8.605, "beta": 106}, "sites": [["Ba", "4e", 0, 0.0727, 0.25], ["Sr", "8f", 0.1006, 0.4216, 0.9526], ["Sr", "8f", 0.2021, 0.0805, 0.657], ["Au", "4c", 0.25, 0.25, 0]], "relaxed_in": "r²SCAN", "starting_structure": "a calculated one from the Alexandria database"}, "ground_state": {"method": "r²SCAN", "program": "dft", "energy_above_hull_meV_per_atom": 5, "magnetic_order": "antiferromagnetic"}, "notes_on_the_results": {"notes": ["With 2% less and more volume (steps of 0.02 in ln V), and the shape and atoms relaxed, in the same magnetic order, the pressure changes by +0.29 and −0.26 GPa, which is a bulk modulus of 13.8 GPa. Each 1% of volume changes a by 0.42%, b by 0.33% and c by 0.25%, and the angles too.", "The integral of the spin density's size, which is 0.35 μB per atom, changes by +0.63% when squeezed and by −0.82% when stretched, so d ln m/d ln V is −0.36.", "Its elastic constants didn't settle whether the structure is mechanically stable, and these results are for it with its symmetry kept.", "The remaining notes are on the crystal's structure and ground state.", "Only some starts reach its moments, and DFT often gives such a metal moments that the real one lacks, so this one's may not be real.", "Spin–orbit coupling takes the ground state's density of states at the Fermi level from 0.89 to 1.08 per eV per atom. So large a change may come from a sharp peak, and is then unreliable."]}, "run_times": {"this_property": ["r²SCAN relaxation in a fixed cell, 7 runs (12 atoms, 200 k-points, spin-polarised): from 3.1 min (1 step) to 7.0 min (3 steps) on 16 vCPUs, summing to 36 min."]}}